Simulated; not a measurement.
{"formula": "Cu5AsBr12", "space_group": "C2/m", "property": "magnetic ground state among collinear orders", "method": {"name": "r²SCAN+U+rVV10 (U = 3 eV on Cu)", "program": "dft", "known_error": "It can choose the wrong order, or give one to a crystal that really has none, and on three antiferromagnets of divalent Cu in our tests, r²SCAN with a U made the strongest coupling 1.3 to 1.9 times the measured one. Its competing phases and elements may have used any of our builds. Put on one zero, their energies agreed within 0.13 meV per atom in nine of ten, but about one magnetic run in fifty ended in another state."}, "notes": ["The moments are spins alone, and a site's is that within a sphere whose radius is about 0.4 of its atom's shortest bond.", "A label such as Cu1 counts that element's sites, in the structure's order.", "In our tests on five chlorides and bromides, the gap in r²SCAN with a U was up to 1.5 eV too narrow."], "caution": "Some of these results are doubtful; see the notes after them.", "values": {"magnetic_order": "antiferromagnetic", "kind_of_order_is_decided_in_this_method": true, "net_moment_μB_per_formula_unit": 0.0, "site_moments_μB": {"Cu1": [0.46, -0.46], "Cu2": [0.47, -0.47], "Cu3": [0.26, -0.26], "Br1": [0.09, -0.09], "Br3": [0.05, -0.05], "Br4": [0.17, -0.17]}, "list_of_orders": [{"order": "the ground state's order (spins opposed in none of the Cu1–Cu2 pairs at 3.57 Å, all of the Cu2–Cu2 pairs at 3.58 Å, half of the Cu3–Cu3 pairs at 3.81 Å and none of the Cu2–Cu3 pairs at 6.52 Å)", "energy_meV_per_magnetic_atom": -4.1}, {"order": "spins opposed in none of the Cu1–Cu2 pairs at 3.57 Å, all of the Cu2–Cu2 pairs at 3.58 Å, half of the Cu3–Cu3 pairs at 3.81 Å and all of the Cu2–Cu3 pairs at 6.52 Å", "energy_meV_per_magnetic_atom": -3.1}, {"order": "spins opposed in all of the Cu1–Cu2 pairs at 3.57 Å, none of the Cu2–Cu2 pairs at 3.58 Å, none of the Cu3–Cu3 pairs at 3.81 Å and none of the Cu2–Cu3 pairs at 6.52 Å", "energy_meV_per_magnetic_atom": -0.4}, {"order": "parallel spins", "energy_meV_per_magnetic_atom": 0}]}, "structure": {"cell": {"a": 6.871, "b": 10.69, "c": 12.611, "beta": 103.15}, "sites": [["Cu", "2a", 0, 0, 0], ["Cu", "4g", 0, 0.3328, 0], ["Cu", "4h", 0, 0.1747, 0.5], ["As", "2d", 0, 0.5, 0.5], ["Br", "4i", 0.112, 0, 0.39], ["Br", "4i", 0.3322, 0, 0.8809], ["Br", "8j", 0.088, 0.3272, 0.3711], ["Br", "8j", 0.1673, 0.1668, 0.1189]], "relaxed_in": "r²SCAN+U+rVV10 (U = 3 eV on Cu)", "starting_structure": "a calculated one from the Alexandria database"}, "ground_state": {"method": "r²SCAN+U+rVV10", "program": "dft", "energy_above_hull_meV_per_atom": 29}, "notes_on_the_results": {"notes": ["By their coarse meshes of k-points, the list's energies can be several meV off.", "The crystal's relaxation moved far from the starting structure.", "Spins are parallel out to 3.56 Å, and opposed in all of the Cu2–Cu2 pairs at 3.57 Å and in none of the Cu3–Cu3 pairs at 3.73 Å.", "This is the lowest state found from 37 collinear starts. The list's distances and energies, per Cu, are from rougher runs with fewer k-points, on the structure relaxed from parallel spins. With the two compared states relaxed and with the full k-points, this state lies 4.9 meV per Cu below parallel spins. The list leaves out further states, from +0.5 up.", "The electrons with a U may settle in several states, and this is the lowest that a search found in this cell."]}}